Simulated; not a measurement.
{"formula": "Zr2FeRu", "space_group": "Fm-3m", "property": "altermagnetism and spin splitting", "method": {"name": "r²SCAN", "program": "dft", "known_error": "Its classing of a given order agreed with a second analysis for all 137 antiferromagnets in our tests, so it is as sure as the calculated order and structure."}, "notes": ["The remaining notes are on the crystal's structure and ground state.", "r²SCAN puts the magnetic metals Cr, Fe and Co too low in energy beside many of their compounds, so one that has been made can seem unstable, most of all where that element is among its competing phases.", "r²SCAN can give a metal moments that are too large, or that the real one lacks, and can choose the wrong order."], "caution": "The crystal's structure or ground state is in some doubt; see the notes after the results.", "structure": {"cell": {"a": 6.457}, "sites": [["Zr", "8c", 0.25, 0.25, 0.25], ["Fe", "4a", 0, 0, 0], ["Ru", "4b", 0.5, 0.5, 0.5]], "relaxed_in": "r²SCAN", "starting_structure": "a calculated one from the Alexandria database"}, "values": {"is_altermagnet": false, "largest_spin_moment_within_a_sphere_μB": 1.5}, "ground_state": {"method": "r²SCAN", "program": "dft", "energy_above_hull_meV_per_atom": 74, "magnetic_order": "antiferromagnetic"}, "notes_on_the_results": {"notes": ["In the calculated order, spins are opposed in 2/3 of the Fe–Fe pairs at 4.57 Å and in none at 6.46 Å. The real crystal's pattern can be another.", "It isn't an altermagnet, since a translation takes one spin's atoms to the other's, which makes the two spins' bands the same at every k-point. None of the orders that were searched is one.", "The remaining notes are on the crystal's structure and ground state.", "In its magnetic order, a distortion strains the crystal by up to 0.4%, which is averaged out in the structure that is given."]}}